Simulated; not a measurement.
{"formula": "DyCuOSe", "space_group": "P4/nmm", "property": "Seebeck coefficient against doping and temperature", "of": {"carriers": "electrons"}, "method": {"name": "Boltzmann equation at a constant relaxation time, on HSE06's bands without spin–orbit coupling, as our own script fitted them to its levels and r²SCAN's", "program": "Our DFT code and BoltzTraP2 26.3.1", "known_error": "In our only tests with gaps over 1 eV in r²SCAN, on three oxides and TiCoSb, whose gaps reach 2.2 eV, it fell short of all 14 measured coefficients, typically by a third. Those tests were with spin–orbit coupling. Our checks add no k-points between the lines that a note describes, so a value can occasionally be off by several times what they show, above all where many bands cross near an edge, as in a supercell."}, "notes": ["Each mass is that of one parabolic band with as many electrons and the same conductivity or Seebeck coefficient.", "The values without an axis are for grains of all orientations side by side.", "While one sign of carrier conducts, the coefficient depends on how the relaxation time changes with energy, and not on its length. The second set of values has scattering in proportion to the density of states, which in doped crystals missed measurements by more, nearly always falling short, and sometimes had the wrong sign.", "Doping only moves the Fermi level in the static crystal's bands, which is crude at 10²¹ per cm³. Phonon drag and polarons are left out, and whether the crystal can be so doped or so heated isn't calculated.", "The remaining notes are on the crystal's structure and ground state.", "Dy is calculated as trivalent, with its 4f electrons held in the core, so their moment and levels are left out. Its PAW file is pslibrary's, regenerated with an added f projector that was set by agreement with VASP.", "r²SCAN puts Cu's and Ag's filled d levels too high, so such a compound's gap is typically 0.6 to 1.1 eV too narrow, and can close."], "caution": "Some of these results are doubtful; see the notes after them.", "values": {"net_doping_per_cm3": [1e+18, 1e+19, 1e+20, 1e+21], "seebeck_coefficient_microvolt_per_K": {"300 K": [-320, -142, -40, null], "600 K": [-413, -223, -81, null], "900 K": [-476, -283, -130, null]}, "seebeck_coefficient_with_scattering_by_density_of_states_microvolt_per_K": {"300 K": [-272, -100, -13, null], "600 K": [-357, -168, -30, null], "900 K": [-408, -215, -52, null]}, "seebeck_coefficient_by_axis_microvolt_per_K": {"a": {"300 K": [-321, -143, -42, null], "600 K": [-416, -226, -85, null], "900 K": [-480, -288, -134, null]}, "c": {"300 K": [-317, -138, -32, null], "600 K": [-405, -214, -63, null], "900 K": [-460, -266, -107, null]}}, "conductivity_over_relaxation_time_1e18_per_ohm_m_s": {"300 K": [0.11, 1.0, 8.3, null], "600 K": [0.098, 0.96, 7.9, null], "900 K": [0.089, 0.87, 7.2, null]}, "conductivity_over_relaxation_time_by_axis_1e18_per_ohm_m_s": {"a": {"300 K": [0.12, 1.2, 10, null], "600 K": [0.12, 1.1, 9.6, null], "900 K": [0.11, 1.0, 8.9, null]}, "c": {"300 K": [0.073, 0.7, 4.9, null], "600 K": [0.065, 0.63, 4.5, null], "900 K": [0.055, 0.54, 4.0, null]}}, "fermi_level_above_the_conduction_band_bottom_eV": {"300 K": [-0.03, 0.05, 0.26, null], "600 K": [-0.12, 0.02, 0.25, null], "900 K": [-0.23, -0.04, 0.21, null]}, "conductivity_mass_in_electron_masses": {"300 K": [0.26, 0.27, 0.34, null], "600 K": [0.29, 0.29, 0.36, null], "900 K": [0.32, 0.32, 0.39, null]}, "seebeck_mass_in_electron_masses": {"300 K": [0.26, 0.26, 0.29, null], "600 K": [0.27, 0.27, 0.3, null], "900 K": [0.29, 0.3, 0.36, null]}, "highest_power_factor_over_relaxation_time_1e10_W_per_m_K2_s": {"300 K": 2.1, "600 K": 10, "900 K": 32}, "doping_at_that_power_factor_per_cm3": {"300 K": 1e+19, "600 K": 4e+20, "900 K": 6e+20}, "seebeck_coefficient_at_that_power_factor_microvolt_per_K": {"300 K": -132, "600 K": -67, "900 K": -109}, "with_a_coefficient_of_at_least_100_microvolt_per_K": {"highest_power_factor_over_relaxation_time_1e10_W_per_m_K2_s": {"600 K": 5.7}, "doping_at_that_power_factor_per_cm3": {"600 K": 4e+19}, "seebeck_coefficient_at_that_power_factor_microvolt_per_K": {"600 K": -131}}, "gap_of_these_bands_eV": 2.4}, "structure": {"origin_choice": 2, "cell": {"a": 3.861, "c": 8.726}, "sites": [["Dy", "2c", 0.25, 0.25, 0.3716], ["Cu", "2a", 0.75, 0.25, 0], ["O", "2b", 0.75, 0.25, 0.5], ["Se", "2c", 0.25, 0.25, 0.8177]], "relaxed_in": "r²SCAN", "starting_structure": "a calculated one from the Materials Project"}, "ground_state": {"method": "r²SCAN", "program": "our DFT code", "energy_above_hull_meV_per_atom": 10, "magnetic_order_without_4f_moments": "none"}, "notes_on_the_results": {"notes": ["The bands are r²SCAN's, corrected by a fit to HSE06's own levels at 58 k-points. Near the edges the fit misses a point that is left out of it by about 4 meV, on average.", "The bands have a gap of 2.40 eV, against a gap of 1.73 eV in r²SCAN. The 4f electrons of Dy are held in the core. That leaves out their moments, which would scatter the carriers, and their levels, which may lie in the gap and trap them.", "Within 0.3 eV of their bottom, the conduction bands have minima at Γ (one valley).", "These bands leave out spin–orbit coupling, which our DFT code can't give with the PAW files that we made to hold 4f in the core. It would change the coefficient wherever it splits or moves a band's edge. In VASP's r²SCAN, the bands have a gap of 1.65 eV with it, and a gap of 1.72 eV without.", "The sums count the calculated bands' states within 1.2 eV of the band edges, with BoltzTraP2's limit on the Fermi function's argument (fd._FD_XMAX) set to 60. For the second set, our script finds the mean squared velocity at each energy in bins of 0.005 meV, on up to eight randomly shifted k-meshes.", "BoltzTraP2 interpolated the bands from 442 k-points that symmetry leaves distinct, and misses further points near the edges by about 2 meV. The crystal's lattice planes lie up to 8.7 Å apart, so each k-point near a band edge was put on a line of 12 across the zone, at right angles to those planes. As a check, the sums were repeated with lines of half as many, and with a Fourier series that is smoother from one line to the next, each time with other random shifts. That changes the given tables of Seebeck coefficients and conductivities by 1% or less, with a coefficient's size taken as at least 86 μV/K and at most 500.", "A null Seebeck coefficient at one doping is where the Fermi level would lie over 0.5 eV beyond the gap, which wasn't calculated.", "The highest power factor is sought among the dopings of 10¹⁷ to 10²¹ per cm³ that give the coefficient the carriers' own sign, and leave the Fermi level within 0.5 eV of the gap. At 600 and 900 K it is still rising at one of those limits. At 600 K its coefficient is under 100 μV/K in size, so the carriers' own conduction of heat would leave a poor thermoelectric."]}, "run_times": {"this_property": ["Our DFT code, r²SCAN single point with band energies, 6 runs (8 atoms, 72 k-points): from 14 s (bands at 27 k-points) to 32 s (bands at 63 k-points) on 4 vCPUs (Intel Xeon), summing to 2.3 min.", "Gaussian-process model of a hybrid's correction to the bands, 3 runs: 1 to 2 s each on 4 vCPUs (AMD EPYC), summing to 4 s.", "Our DFT code, HSE06 single point with band energies, 2 runs (8 atoms, 75 k-points, light settings): 3.0 min (bands at 20 k-points) and 3.8 min (bands at 26 k-points) on 16 vCPUs (AMD EPYC).", "Our DFT code, r²SCAN single point with band energies (8 atoms, 72 k-points, bands at 246 k-points): 27 s on 16 vCPUs (Intel Xeon).", "BoltzTraP2, band interpolation and Boltzmann transport, 3 runs (8 atoms, 6 bands): from 12 s (347 irreducible k-points) to 14 s (442 irreducible k-points) on 4 vCPUs (AMD EPYC), summing to 38 s.", "BoltzTraP2, band interpolation and search for valleys (8 atoms, 6 bands, 202 irreducible k-points): 3 s on 4 vCPUs (AMD EPYC).", "Together these used 2.2 vCPU-hours."]}}